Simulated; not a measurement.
{"formula": "Cs3PuO4(OH)2·3H2O", "space_group": "C2/c", "property": "lattice thermal conductivity", "of": {"temperature_K": 600}, "method": {"name": "the phonons' Boltzmann equation with three-phonon, four-phonon and isotope scattering but none by spins, and wave-like tunnelling between branches, on forces from r²SCAN", "program": "The DFT code, phono3py 4.13 and FourPhonon 1.3, with our own scripts for the force constants", "known_error": "In our tests near 300 K, some in PBEsol, crystals that were too anharmonic for this method or had imaginary modes came out at 0.3 to 4 times the measured value."}, "notes": ["The forces are those of the ferromagnetic state that was calculated, at 0 K. Heat that the spins carry is left out, and so is their scattering of phonons. That scattering would lower the lattice's part, above all where the spins are disordered. In our test at 300 K, MnF₂, MnO and MnTe, and NiO and Fe₂O₃ with a U, came out at 0.7 to 1.4 times their measured conductivities, but Cr₂O₃ at 3.4 times.", "An element's sites are numbered in the order in which the structure lists them.", "Pu is taken as one isotope, and the defects that radioactive decay leaves in a real crystal, which lower its conductivity, are left out.", "Wavevectors q are in the reciprocal axes of the conventional cell.", "The vibrations are calculated without spin–orbit coupling, which can shift them with such heavy atoms.", "We haven't tested the vibrations of any compound of Np, Pu, Am or Cm against measurement.", "The remaining notes are on the crystal's structure and ground state.", "A partly filled 5f shell has several states in r²SCAN, and a calculation can end in one that is up to 0.1 eV per atom above the lowest, with another gap and another ranking of the magnetic orders.", "r²SCAN puts the filled 5f levels of plutonium too high and the empty ones too low, so the real gap may be much wider than r²SCAN's, as it was by 1.5 to 2 eV in our tests of three dioxides.", "With spin–orbit coupling a gap in r²SCAN is usually too narrow, so it needn't be nearer the real one than the gap without.", "r²SCAN can choose the wrong magnetic order, or give one to a crystal that really has none."], "caution": "Some of these results are doubtful; see the notes after them.", "values": {"conductivity_W_per_m_K": null}, "structure": {"cell": {"a": 12.56, "b": 11.458, "c": 8.013, "beta": 92}, "sites": [["Cs", "4e", 0, 0.0645, 0.25], ["Cs", "8f", 0.1987, 0.4093, 0.4528], ["Pu", "4c", 0.25, 0.25, 0], ["O", "4e", 0, 0.5204, 0.25], ["O", "8f", 0.0714, 0.1832, 0.5829], ["O", "8f", 0.0782, 0.3424, -0.0067], ["O", "8f", 0.1869, 0.1237, 0.8844], ["O", "8f", 0.2223, 0.1805, 0.2032], ["H", "8f", 0.0137, 0.2419, 0.5644], ["H", "8f", 0.0304, 0.4263, 0.8382], ["H", "8f", 0.0594, 0.3843, 0.0929], ["H", "8f", 0.0971, 0.1875, 0.6986]], "relaxed_in": "r²SCAN", "starting_structure": "a measured one from the Crystallography Open Database"}, "ground_state": {"method": "r²SCAN", "program": "dft", "energy_above_hull_meV_per_atom": 0, "magnetic_order": "ferromagnetic", "kind_of_order_is_decided_in_this_method": false}, "notes_on_the_results": {"notes": ["The conductivity isn't settled, since at 600 K the calculated widths of its phonons are on average 38.6% of their frequencies, counting none as over 100%, and we trust this perturbation theory only up to 8%. Without four-phonon scattering, whose calculated rates are unsure once they are so high, the mean width would be 10.1%. The fitted force constants give no imaginary phonon.", "The solution itself came to 1.39 W/(m K), as a mean over directions. That and the figures below may be far off, and count as no values. In our tests, crystals that were too anharmonic mostly came out at 0.4 to 0.9 times their measured conductivities, but CuI at 4 times. The force constants were fitted to the forces in 70 randomly displaced supercells, with Born charges found by perturbation theory with PBEsol+U, on the crystal as relaxed in that, with a U of 4 eV on Pu.", "By direction, the solution came to 0.97 W/(m K) along a, 1.15 along b and 2.04 along c, and its principal values are 0.88, 1.15 and 2.15. The lowest lies 15° from a.", "The heat capacity is 2.32 MJ/(m³ K). In displacements as large as classical thermal motion's, the cubic forces are 28% of the harmonic ones. The strongest bonds set that figure, which says little of a loosely held atom. Over all the modes, most of which carry little heat, the phonons' widths are on average 38.6% of their frequencies, and would be 10.1% without four-phonon scattering. Four-phonon collisions make 36% of the scattering of those that carry the heat.", "Half of the heat is carried by phonons below 27 cm⁻¹, and nine tenths below 68, in a spectrum that reaches 3716 and whose widest gap runs from 1733 to 2986. Half is carried by free paths of over 3.3 nm, in modes that hold 0.46% of the heat capacity. Half is carried by phonons that are faster than 1.4 km/s, and half by those that live longer than 2.3 ps. These medians follow whichever modes still carry the heat, so more scattering can raise them. Those figures are of the mean over directions. In the worst one, half of the heat is carried by modes that hold 0.32% of the heat capacity, and the carriers' velocities have a median component that way of 1.0 km/s, and their lifetimes a median of 2.2 ps. In the best, those are 0.23%, 1.1 km/s and 2.5 ps.", "By frequency, in steps of 20 cm⁻¹ from zero, the shares of the heat are 24, 55, 8, 5, 2, 1 and 1%, with 5% above 140. By branch, counted from the lowest at each wavevector, the first 6 carry 21, 30, 25, 3, 2 and 1%, and the other 120 together 18%.", "These are the 8 modes with the largest shares of the heat on this mesh of 90 wavevectors, each with its number of equivalent wavevectors, its frequency, speed and lifetime, and their joint share: branch 3 at q = (0, 0, 1/5), ×2, 26 cm⁻¹, 3.1 km/s, 3.7 ps, 8.3%; branch 3 at q = (1/3, 0, 0), ×2, 27 cm⁻¹, 2.7 km/s, 2.5 ps, 4.5%; branch 3 at q = (0, 1/3, 0), ×2, 27 cm⁻¹, 2.5 km/s, 2.3 ps, 4.3%; branch 2 at q = (1/3, 0, 0), ×2, 14 cm⁻¹, 1.7 km/s, 5.6 ps, 4.2%; branch 2 at q = (0, 1/3, 1/5), ×4, 22 cm⁻¹, 1.6 km/s, 2.9 ps, 3.4%; branch 2 at q = (0, 1/3, 0), ×2, 16 cm⁻¹, 1.6 km/s, 4.2 ps, 3.3%; branch 1 at q = (0, 0, 1/5), ×2, 12 cm⁻¹, 1.4 km/s, 6.7 ps, 3.2%; branch 2 at q = (1/3, 1/3, 0), ×4, 21 cm⁻¹, 1.5 km/s, 3.0 ps, 3.1%. The modes nearest Γ also stand for the longer waves that the mesh misses, so their shares, and those of the lowest frequencies, depend on the mesh. The four-phonon rates are sampled at random, so the lifetime and share of a mode that is scattered mostly that way can be far off.", "It would be 7% higher without four-phonon scattering, the same with one isotope of each element, and the same by relaxation times. Tunnelling between modes gives 92% of it, or 1.3 W/(m K), which is left out of the shares of the heat above. In grains of 100 nm, whose walls scatter every phonon, it is 1.39 W/(m K), or 100% as much. That includes 1.3 W/(m K) of tunnelling, which was calculated again with the walls' scattering added to the modes' widths. Of the heat in those grains, tunnelling aside, half is carried below 27 cm⁻¹ and nine tenths below 70, and the lowest three branches carry 75%. With tunnelling, the conductivity within such a grain is 0.96 W/(m K) along a, 1.14 along b and 2.03 along c. Tunnelling isn't calculated again for the mean values without four-phonon scattering and with one isotope of each element, but is held at 1.3 W/(m K).", "By the fitted force constants, the lowest optical mode at Γ is 40 cm⁻¹, with 47% of its kinetic energy on Pu, 37% on Cs (33% on Cs2) and 16% on O; and the lowest mode of the waves that double the cell, at q = (1/2, 1/2, 0), is 25 cm⁻¹, with 58% of its kinetic energy on Cs (29% on Cs2 and 29% on Cs1), 27% on Pu and 14% on O. Under 40 cm⁻¹ the fit can be off by tens of cm⁻¹, and can hide a weak instability. A mode can be low because its atoms are heavy, so these shares needn't show which atom is held most loosely.", "At 600 K its phonons are strongly damped. Heat then also shifts their frequencies, which is left out, and can change the value by a third or more. The widths and the four-phonon share may be too high, and the conductivity too low, since the crystal has stiff bonds, with phonons up to 3716 cm⁻¹, and where such bonds swing, as in a molecular ion, this method can overstate four-phonon scattering. Hydrogen's zero-point motion is large, and its effect on the force constants is left out. In our test, r²SCAN gave LiH 1.5 times its measured conductivity, and NaH 3 times a pressed pellet's.", "A separate calculation of its harmonic spectrum, by frozen waves, found no imaginary mode at its own wavevectors.", "The remaining notes are on the crystal's structure and ground state.", "The ground state's moments on plutonium are the spins alone, without the orbital moments that spin–orbit coupling brings. The real moments on plutonium, and their order, may be quite different, or they may vanish.", "The magnetic order is undecided, since the lowest states are too close to rank with confidence."]}, "run_times": {"this_property": ["Drawing of randomly displaced supercells: 5 s on 4 vCPUs (AMD EPYC).", "r²SCAN single point, 74 runs (spin-polarised): from 88 s (126 atoms, 2 k-points) to 18 min (210 atoms, 4 k-points) on 16 vCPUs, summing to 7.3 h.", "PBEsol+U single point, 2 runs (42 atoms, 16 k-points, spin-polarised): 80 to 86 s each on 4 vCPUs.", "PBEsol+U single point (42 atoms, 80 k-points, spin-polarised): 69 s on 16 vCPUs (AMD EPYC).", "PBEsol+U search for the lowest filling of the orbitals (42 atoms, 9 k-points, spin-polarised, light settings): 33 s on 4 vCPUs (AMD EPYC).", "PBEsol+U relaxation (42 atoms, 16 k-points, spin-polarised, 10 steps): 3.5 min on 16 vCPUs (AMD EPYC).", "PBEsol+U single point with band energies, 2 runs (42 atoms, 80 k-points, spin-polarised): 62 s (bands at 27 k-points) and 72 s (bands at 51 k-points) on 16 vCPUs (AMD EPYC).", "PBEsol+U DFPT permittivity and Born charges with their ground state (42 atoms, 30 k-points, 60-point k-mesh for the field's response in a reduced basis, spin-polarised): 8.1 min on 16 vCPUs (AMD EPYC).", "phono3py and FourPhonon, phonon Boltzmann transport with three-phonon scattering and randomly sampled four-phonon processes, after a fit of force constants to given forces (42 atoms, 90 three-phonon q-points): 15 min on 16 vCPUs (AMD EPYC).", "Together these used 124 vCPU-hours."]}}